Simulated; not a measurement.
{"fragment": "I2", "formula": "I2", "face": "TaSi₂(10-12)", "about": "Part of a network of reactions for the thermal atomic layer deposition of TaSi2 on itself. The slab was cut from the crystal at rev-vdW-DF2's lattice (a = 4.800, c = 6.586 Å), and is 7.6 Å thick, with its lowest 52% of atoms held and Si outermost. In rev-vdW-DF2 it had the lowest surface energy of 24 endings of 6 low-index faces that aren't polar, each in its smallest cell, at chemical potentials midway between those of the film's equilibria with its two neighbouring solids. In rev-vdW-DF2's tests of this slab with Cl, CO and an adatom, a finer k-mesh than the energies' moved an energy of adsorption by up to 0.009 eV (0.6%), a wider cell (where the site was the same) by 0.01 eV (0.7%), and more held layers by 0.06 eV (3.8%), where the percentages are of those energies' mean size.", "method": "Plane-wave PAW DFT. rev-vdW-DF2 made the structures and vibrations, from starts that learned potentials proposed, and r²SCAN+rVV10, optB88-vdW and RPBE are single points on those structures. optB88-vdW is close kin to rev-vdW-DF2, so their agreement shows little, and RPBE has no dispersion, so it binds large fragments too weakly. A star marks what is adsorbed. Each fragment is alone in its cell on a clean face, where a film that grows is crowded and rough. Energies are electronic, with no zero-point energy unless they say so. The slab is Ta27Si60, with its lowest 45 atoms held, in a cell of 1.53 nm² by 25 Å, with a dipole correction. Its k-mesh is 2×2 shifted for structures and 3×3 shifted for energies, which are extrapolated from a Gaussian smearing of 0.2 eV. Each energy had a search for lower electronic states. rev-vdW-DF2's also tested for a magnet, and the other methods have spin only where it found one. Free molecules and solids were relaxed in rev-vdW-DF2 too, in cells and meshes of their own, and each method has one cutoff for them and the slab. Atoms count as bonded within 1.22 times the sum of their covalent radii plus 0.1 Å, and hollows of different stacking aren't told apart. Wavenumbers are with the slab held still, so by the reduced mass the stretch of a bond to one of its atoms is too low, by up to about half where that atom is much the lighter.", "search": "The learned potential PET-MAD relaxed 40 starts, which were made by docking it at random sites. It then tried 16 changes to the lowest. Another learned potential relaxed 48 more starts. DFT relaxed 3 of the proposed structures.", "known_errors": ["Against 9 binding energies of H, O and small molecules on Ru, Rh and Ir, derived from measurements, the mean absolute error was 0.33 eV (29% of the mean size) in rev-vdW-DF2, 0.49 (43%) in r²SCAN+rVV10, 0.33 (29%) in optB88-vdW and 0.29 (25%) in RPBE. In rev-vdW-DF2, all of them were too strong. RPBE's error is mostly that of NH₃ and two alkanes, which it binds too weakly or not at all. In rev-vdW-DF2, 7 differences between them of over 0.2 eV (0.61 on average) were 25% off, and 100% had the right sign. So rev-vdW-DF2 missed our pass mark (0.2 eV and 25%, with differences under 50% off and 85% right in sign). Trends between faces are barely tested. No measured case had a halogen, a precursor or a large ligand, or was on Mo or a compound.", "A random 75 early fragments were searched again, about three times as hard and from another seed. In rev-vdW-DF2 that found a state over 0.1 eV lower (3% of a mean formation energy) in 6 of them, by at most 0.8 eV. The larger ones among them had had about 50 to 65 starts on PET-MAD, where later ones have 112."], "first_starts_that_became_something_else_on_PET-MAD": {"2 I*": 38}, "adsorption_energy_eV": {"reaction": "I2(g) → I2*", "rev-vdW-DF2": -0.74, "r²SCAN+rVV10": -0.73, "optB88-vdW": -0.77, "RPBE": -0.29, "range": "0.48 eV, 76% of their mean size (0.04 eV without RPBE)", "signs": "agree"}, "formation_energy_eV": {"reaction": "2 HI(g) → I2* + H2(g)", "rev-vdW-DF2": -0.72, "r²SCAN+rVV10": -0.63, "optB88-vdW": -0.81, "RPBE": -0.22, "range": "0.59 eV, 99% of their mean size (0.18 eV without RPBE)", "signs": "agree"}, "desorption": {"about": "Whole, by detailed balance with an ideal gas, assuming that every collision sticks with no barrier, on 15 sites a nm². It may react sooner. The adsorbate's atoms vibrate harmonically on a rigid slab, with imaginary modes and those under 50 cm⁻¹ raised to that, which understates the entropy of what is loosely bound.", "°C": [200, 300, 400], "rev-vdW-DF2_zero_point_change_on_adsorbing_eV": 0.01, "free_energy_of_adsorption_at_10_Pa_eV": {"rev-vdW-DF2": [0.4, 0.63, 0.86], "r²SCAN+rVV10": [0.41, 0.64, 0.87], "optB88-vdW": [0.38, 0.6, 0.83], "RPBE": [0.85, 1.08, 1.31]}, "log10_rate_constant_per_s": {"rev-vdW-DF2": [8.0, 9.2, 10.0], "r²SCAN+rVV10": [8.1, 9.3, 10.1], "optB88-vdW": [7.7, 9.0, 9.8], "RPBE": [12.8, 13.2, 13.4], "range": [5.1, 4.2, 3.6], "range_without_RPBE": [0.4, 0.3, 0.3]}}, "in_rev-vdW-DF2": {"bonded": "I to 2 Si", "bonds_to_the_slab_Å": {"I2–Si(s)": [2.87, 2.88]}, "own_bonds_Å": {"I1–I2": 2.91}, "bader_charge_e": -0.29, "bader_charges_e": {"I1": -0.22, "I2": -0.07}, "work_function_eV": {"clean": 4.94, "with_it": 5.61}, "largest_move_of_a_slab_atom_Å": 0.09, "wavenumbers_cm-1": "6 8 38 43 67 129", "structure_Å": "I1 0.00 0.00 4.98; I2 -0.30 -0.70 2.17; Si(s) -0.32 -1.39 -0.63; Si(s) 0.22 1.08 -0.02"}, "run_times": ["a search for a fragment's poses with the learned potential PET-MAD (89 atoms): 276 s on 16 vCPUs (AMD EPYC).", "relaxations with a learned potential, and not DFT (89 atoms): 9 s on one shared H100.", "rev-vdW-DF2 relaxation of a slab, 4 runs (87 to 89 atoms): 36 to 258 s each on 16 vCPUs (AMD EPYC).", "rev-vdW-DF2 single point on a slab, with a search for lower electronic states, 3 runs (87 to 89 atoms): 24 to 396 s each on 16 vCPUs (AMD EPYC).", "r²SCAN+rVV10 single point on a slab, with a search for lower electronic states, 2 runs (87 to 89 atoms): 135 to 294 s each on 16 vCPUs (AMD EPYC, Intel Xeon).", "optB88-vdW single point on a slab, with a search for lower electronic states, 2 runs (87 to 89 atoms): 43 to 80 s each on 16 vCPUs (AMD EPYC).", "RPBE single point on a slab, with a search for lower electronic states, 2 runs (87 to 89 atoms): 48 to 81 s each on 16 vCPUs (AMD EPYC).", "rev-vdW-DF2 force constants of an adsorbate by finite differences in the DFT code (89 atoms): 298 s on 16 vCPUs (AMD EPYC)."]}